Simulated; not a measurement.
{"material": "amorphous Zr₈₀N₂₀", "nominal_atomic_percent": {"N": 20.0, "Zr": 80.0}, "how_its_cells_were_made": "The learned potential PET-MAD-S 1.6 cooled 6 melts of about 100 atoms (starting temperature 3400 to 3800 K) at 81 to 680 K/ps, with its pressure corrected to DFT's, to 45% of their starting temperature, and then to 300 K in a few ps. VASP, in r²SCAN at one k-point, without spin, then relaxed each glass's atoms and volume at 0 K. Springs keep nitrogen atoms from pairing while a cell is hot, so a real melt might lose that nitrogen as gas. So fast a quench leaves more disorder than a real glass has, and the composition may really crystallise or unmix.", "cell": "Number 1 of 4. One cell's values scatter about the glass's.", "atoms_in_the_cell": {"N": 20, "Zr": 80}, "structure": {"method": "A learned potential's quench, relaxed in r²SCAN by VASP.", "cubic_cell_side_angstrom": 12.495, "positions_angstrom": {"N": [[9.24, 7.52, 2.73], [3.37, 9.2, 2.38], [11.89, 10.8, 1.96], [5.83, 9.16, 4.41], [11.49, 6.75, 4.03], [1.55, 0.75, 7.33], [10.48, 3.43, 3.46], [4.51, 2.28, 2.12], [4.86, 3.54, 8.63], [8.72, 1.87, 5.87], [0.88, 3.13, 10.83], [5.42, 5.38, 2.77], [4.32, 9.04, 11.05], [1.0, 7.07, 7.3], [3.38, 10.71, 7.38], [2.29, 11.49, 3.56], [7.59, 6.42, 11.63], [1.67, 6.99, 11.78], [4.88, 11.79, 9.45], [11.59, 6.83, 9.92]], "Zr": [[10.05, 10.66, 5.06], [2.57, 12.0, 5.74], [1.09, 4.68, 7.26], [9.63, 0.16, 11.96], [6.52, 3.41, 2.19], [1.67, 9.22, 7.76], [5.23, 12.18, 7.19], [11.31, 8.64, 2.71], [1.35, 6.7, 9.52], [7.49, 6.09, 3.11], [6.41, 4.76, 10.21], [12.07, 0.42, 1.2], [5.62, 0.48, 1.53], [5.94, 6.11, 0.63], [4.56, 10.85, 3.44], [11.37, 2.67, 11.9], [9.51, 7.34, 4.95], [8.9, 7.75, 0.6], [6.78, 2.81, 7.36], [5.05, 1.61, 9.72], [7.1, 10.43, 5.7], [4.8, 5.63, 7.93], [2.6, 1.04, 2.6], [9.28, 6.77, 10.19], [7.59, 0.71, 4.26], [0.53, 1.9, 5.77], [4.32, 11.51, 11.54], [10.29, 2.88, 7.2], [11.87, 4.57, 9.91], [0.91, 6.16, 3.22], [2.04, 9.21, 11.16], [7.24, 1.94, 11.79], [2.18, 7.65, 1.29], [4.74, 9.13, 0.71], [9.2, 10.01, 10.33], [4.32, 9.32, 6.03], [2.83, 3.86, 9.79], [0.22, 11.87, 10.81], [9.65, 11.45, 2.41], [1.86, 10.76, 1.39], [0.03, 3.17, 2.51], [4.84, 1.76, 4.35], [3.81, 6.79, 11.2], [7.27, 8.46, 8.24], [5.39, 4.71, 4.91], [6.56, 8.31, 10.95], [8.28, 5.41, 7.42], [0.1, 11.53, 3.85], [12.15, 11.82, 7.22], [8.52, 3.72, 4.66], [9.88, 9.44, 7.39], [10.25, 0.46, 9.33], [2.29, 3.76, 4.75], [1.5, 4.72, 12.33], [4.49, 2.98, 12.44], [2.66, 12.16, 8.89], [11.94, 6.92, 12.09], [8.73, 0.04, 7.08], [12.32, 8.19, 5.57], [4.45, 9.56, 9.03], [11.47, 4.69, 5.06], [4.63, 7.44, 3.36], [0.55, 1.87, 9.0], [11.35, 10.0, 0.04], [7.06, 11.65, 9.69], [11.29, 6.59, 7.77], [7.53, 9.06, 3.01], [10.37, 5.49, 2.43], [2.05, 9.22, 4.09], [1.99, 1.47, 11.8], [3.57, 4.3, 2.37], [11.75, 9.08, 9.64], [7.54, 10.69, 0.28], [6.51, 7.33, 5.7], [10.54, 1.37, 4.49], [3.41, 2.34, 7.23], [8.73, 4.66, 12.38], [8.98, 3.24, 9.7], [9.38, 2.28, 1.89], [2.7, 6.77, 5.89]]}}, "density": {"method": "The volume that VASP's r²SCAN gave after the learned potential's quench.", "known_error": "Against 31 measured amorphous metals it was 3% high on average, and its root-mean-square error in a change was 9%.", "g_per_cm3": 6.45}, "resistivity": {"method": "Calculated by the Kubo–Greenwood formula, in r²SCAN without spin, by our plane-wave PAW DFT code, at 500 eV on a shifted 3×3×3 mesh. The formula's delta function is broadened to a half-width of 0.1 eV at 1/e of its height. The conductivity is averaged over the axes. The structure is VASP's relaxed one, with no thermal motion, so the temperature enters only by the Fermi function. Spin–orbit coupling, localisation beyond the cell, and a real sample's impurities, voids and surfaces are left out.", "known_error": "It narrowly missed our bar on 93 measured amorphous metals with under 40% of Mn, Fe and Co. It was about 10% low on average, and the root-mean-square error of the logarithm was 26% (32% among films), against 53% for one constant. By a split made afterwards, the 71 that are based on transition metals give 21% against 28%, with 83% of clearly different pairs in the right order, where our bar is 85%. All ten that measure over 300 µΩ cm came out at 0.4 to 0.7 of that. Only one of the 93 held nitrogen, and none was a boride or phosphide of an early transition metal.", "cautions": ["Some of these results are doubtful; see the notes after them."], "at_300_k_microohm_cm": 221.0, "at_other_broadenings_microohm_cm": {"0.05 eV": 227.0, "0.2 eV": 204.0, "0.4 eV": 191.0}, "notes_on_the_results": {"cautions": ["In this cell, the program found no broadening at which the conductivity is level at 300 K.", "The ten checked alloys that were calculated at over 200 µΩ cm came out at 0.5 to 1.4 of their measured values, and mostly too low."]}}, "density_of_states": {"method": "Our sums over the same levels, in r²SCAN without spin, by our plane-wave PAW DFT code, each broadened by exp(−x²/s²) with s = 0.15 eV, and counting both spins.", "known_error": "It wasn't checked against measurements. A measured Sommerfeld coefficient is larger than the bare one, by the electrons' coupling to vibrations and spins.", "at_the_fermi_level_per_ev_and_atom": 0.78}, "run_times": ["r²SCAN ground state and Kubo–Greenwood sums in our DFT code (100 atoms): 272 s on 16 vCPUs (AMD EPYC)."]}